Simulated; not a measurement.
{"fragment": "H2O", "formula": "H2O", "face": "MnP-type RhSi(011)", "about": "Part of a network of reactions for the thermal atomic layer deposition of RhSi on itself. The slab was cut from the crystal at rev-vdW-DF2's lattice (a = 5.570, b = 3.107, c = 6.393 Å), and is 7.0 Å thick, with its lowest 50% of atoms held and Si outermost. In rev-vdW-DF2 it had the lowest surface energy of 38 endings of 9 low-index faces that aren't polar, each in its smallest cell, at chemical potentials midway between those of the film's equilibria with its two neighbouring solids. In rev-vdW-DF2's tests of this slab with Cl, CO and an adatom, a finer k-mesh than the energies' moved an energy of adsorption by up to 0.02 eV (1.2%), and more held layers by 0.05 eV (3.8%), where the percentages are of those energies' mean size. The film is taken to be this form of the crystal, though it may grow in another, or be amorphous.", "method": "Plane-wave PAW DFT. rev-vdW-DF2 made the structures and vibrations, from starts that learned potentials proposed, and r²SCAN+rVV10, optB88-vdW and RPBE are single points on those structures. optB88-vdW is close kin to rev-vdW-DF2, so their agreement shows little, and RPBE has no dispersion, so it binds large fragments too weakly. A star marks what is adsorbed. Each fragment is alone in its cell on a clean face, where a film that grows is crowded and rough. Energies are electronic, with no zero-point energy unless they say so. The slab is Rh48Si48, with its lowest 48 atoms held, in a cell of 1.58 nm² by 22.5 Å, with a dipole correction. Its k-mesh is 2×2 shifted for structures and 2×2 shifted for energies, which are extrapolated from a Gaussian smearing of 0.2 eV. Each energy had a search for lower electronic states. rev-vdW-DF2's also tested for a magnet, and the other methods have spin only where it found one. Free molecules and solids were relaxed in rev-vdW-DF2 too, in cells and meshes of their own, and each method has one cutoff for them and the slab. Atoms count as bonded within 1.22 times the sum of their covalent radii plus 0.1 Å, and hollows of different stacking aren't told apart. Wavenumbers are with the slab held still, so by the reduced mass the stretch of a bond to one of its atoms is too low, by up to about half where that atom is much the lighter.", "search": "The learned potential PET-MAD relaxed 32 starts, which were made by docking it at random sites. It then tried 16 changes to the lowest. Another learned potential relaxed 48 more starts. DFT relaxed 5 of the proposed structures.", "known_errors": ["Against 9 binding energies of H, O and small molecules on Ru, Rh and Ir, derived from measurements, the mean absolute error was 0.33 eV (29% of the mean size) in rev-vdW-DF2, 0.49 (43%) in r²SCAN+rVV10, 0.33 (29%) in optB88-vdW and 0.29 (25%) in RPBE. In rev-vdW-DF2, all of them were too strong. RPBE's error is mostly that of NH₃ and two alkanes, which it binds too weakly or not at all. In rev-vdW-DF2, 7 differences between them of over 0.2 eV (0.61 on average) were 25% off, and 100% had the right sign. So rev-vdW-DF2 missed our pass mark (0.2 eV and 25%, with differences under 50% off and 85% right in sign). Trends between faces are barely tested. No measured case had a halogen, a precursor or a large ligand, or was on Mo or a compound.", "A random 75 early fragments were searched again, about three times as hard and from another seed. In rev-vdW-DF2 that found a state over 0.1 eV lower (3% of a mean formation energy) in 6 of them, by at most 0.8 eV. The larger ones among them had had about 50 to 65 starts on PET-MAD, where later ones have 112."], "adsorption_energy_eV": {"reaction": "H2O(g) → H2O*", "rev-vdW-DF2": -0.65, "r²SCAN+rVV10": -0.77, "optB88-vdW": -0.63, "RPBE": -0.27, "range": "0.50 eV, 86% of their mean size (0.14 eV without RPBE)", "signs": "agree"}, "desorption": {"about": "Whole, by detailed balance with an ideal gas, assuming that every collision sticks with no barrier, on 15 sites a nm². It may react sooner. The adsorbate's atoms vibrate harmonically on a rigid slab, with imaginary modes and those under 50 cm⁻¹ raised to that, which understates the entropy of what is loosely bound.", "°C": [200, 300, 400], "rev-vdW-DF2_zero_point_change_on_adsorbing_eV": 0.08, "free_energy_of_adsorption_at_10_Pa_eV": {"rev-vdW-DF2": [0.45, 0.67, 0.89], "r²SCAN+rVV10": [0.34, 0.56, 0.77], "optB88-vdW": [0.47, 0.69, 0.91], "RPBE": [0.84, 1.06, 1.27]}, "log10_rate_constant_per_s": {"rev-vdW-DF2": [9.1, 10.1, 10.8], "r²SCAN+rVV10": [7.9, 9.1, 10.0], "optB88-vdW": [9.3, 10.3, 11.0], "RPBE": [13.2, 13.5, 13.7], "range": [5.3, 4.4, 3.7], "range_without_RPBE": [1.4, 1.2, 1.0]}}, "in_rev-vdW-DF2": {"bonded": "O to 1 Si", "bonds_to_the_slab_Å": {"O1–Si(s)": [2.01]}, "own_bonds_Å": {"O1–H2": 0.98, "O1–H3": 0.99}, "bader_charge_e": -0.04, "bader_charges_e": {"O1": -1.22, "H2": 0.59, "H3": 0.58}, "work_function_eV": {"clean": 4.84, "with_it": 4.49}, "largest_move_of_a_slab_atom_Å": 0.05, "wavenumbers_cm-1": "86 97 197 248 612 670 1536 3392 3513", "poses_and_their_eV_above_it_on_the_structures_mesh": [["O to 1 Si", 0.0], ["O to 1 Si", 0.09], ["no bond to the slab", 0.29]], "structure_Å": "O1 0.00 0.00 1.94; H2 0.17 -0.96 2.04; H3 0.89 0.44 1.89; Si(s) -0.64 0.23 0.05"}, "run_times": ["a search for a fragment's poses with the learned potential PET-MAD (99 atoms): 127 s on 16 vCPUs (AMD EPYC).", "relaxations with a learned potential, and not DFT (99 atoms): 16 s on one shared H100.", "rev-vdW-DF2 relaxation of a slab, 6 runs (96 to 99 atoms): 34 to 237 s each on 16 vCPUs (AMD EPYC).", "rev-vdW-DF2 single point on a slab, with a search for lower electronic states, 3 runs (96 to 99 atoms): 20 to 224 s each on 16 vCPUs (AMD EPYC).", "r²SCAN+rVV10 single point on a slab, with a search for lower electronic states, 2 runs (96 to 99 atoms): 98 to 108 s each on 16 vCPUs (AMD EPYC).", "optB88-vdW single point on a slab, with a search for lower electronic states, 2 runs (96 to 99 atoms): 30 to 34 s each on 16 vCPUs (AMD EPYC).", "RPBE single point on a slab, with a search for lower electronic states, 2 runs (96 to 99 atoms): 19 to 21 s each on 16 vCPUs (AMD EPYC).", "rev-vdW-DF2 force constants of an adsorbate by finite differences in the DFT code (99 atoms): 443 s on 16 vCPUs (AMD EPYC)."]}